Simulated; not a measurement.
{"material": "amorphous SiO₂/largely crystalline HfO₂ with an oxide layer of 75% Pb and 25% Cs", "family": "dipole layers between amorphous silica and largely crystalline hafnia", "design": {"dopant": "Cs", "codopant": "Pb", "share": 75}, "added_cations_1e14_per_cm2": {"Cs": 1.81, "Pb": 5.44}, "method": "Learned potentials made this structure. NEP89 quenched the two films, and PET-MAD relaxed them, and then, with every mass set to 25 u, melted the middle of the stack at 5000 K, held it at 3200 K for 4.5 ps, cooled it to 1400 K in 9 ps and then to 100 K, and relaxed it. r²SCAN at 500 eV (PAW, Γ point, dipole correction) then relaxed it for up to 12 steps, towards 0.12 eV/Å. Atoms tagged 0 stayed where the potentials put them, and those tagged 2 moved as one body. The undoped stacks' and crystalline oxides' values were calculated beforehand in the DFT code, with the same PAW files. A threshold shift is the vacuum step of a blank, which is the same stack with a layer of HfO₂, less this stack's.", "check_against_measurements": "This method missed its check: for six elements, differences between mean shifts were 0.32 V off, where 0.25 was allowed and predicting no change gives 0.44. That supports a large change's direction, and not its size. The other quantities are unchecked. No measured shift was compared for Cs. No measured shift was compared for Pb.", "limits": "There is no silicon channel, gate metal or fixed charge, and the layer was put at the interface by hand. The potentials have no explicit long-range electrostatics. PET-MAD's energies favour large dipoles more than r²SCAN's do, so it probably exaggerates differences between layers. The slab's free faces can set its gap. The melt's height is fixed by an assumed volume for each oxide, which the added thickness mostly repeats.", "note": "This is one small glass. Its step scatters from glass to glass by 0.6 to 1.2 V, depending on the layer, so only the mean of many is a prediction. A state's shares are as the DFT code divides it among the atoms, and another division would give other shares.", "zero_of_the_shifts": "The blank only adds HfO₂ to HfO₂, which should shift nothing, yet its vacuum step lies 0.26 ± 0.05 V from that of the stack with no layer, for an unknown cause. So the zero of these shifts is unsure by about that much, and those from the blank were mostly more negative than the measured ones.", "threshold_shift_of_all_cells_V": {"mean": -1.32, "standard_error": 0.08, "cells": 127, "mean_from_the_stack_with_no_layer": -1.052}, "r2SCAN": {"vacuum_step_hafnia_less_silica_eV": 2.509, "slab_gap_eV": 1.443, "highest_filled_state_shares": {"Si": 0.0, "O": 0.74, "Hf": 0.04, "Pb": 0.21, "Cs": 0.0}, "lowest_empty_state_shares": {"Si": 0.27, "O": 0.71, "Hf": 0.0, "Pb": 0.01, "Cs": 0.01}, "threshold_shift_V": -3.901, "largest_force_left_eV_per_angstrom": 0.06, "dopants": {"Cs": {"effective_coordination_number": 3.51, "oxygen_bond_angstrom": 2.938, "share_of_its_oxygens_on_Si": 0.0, "share_of_its_oxygens_on_Hf": 1.0}, "Pb": {"effective_coordination_number": 3.4, "oxygen_bond_angstrom": 2.305, "share_of_its_oxygens_on_Si": 0.0, "share_of_its_oxygens_on_Hf": 1.0}}, "Si_O_Si_bridges": 48, "oxygens_on_one_Si": 0, "O_O_bonds": 0}, "structure_from_the_learned_potentials": {"cell_angstrom": [10.5, 10.5, 30.0], "elements": "Si O O O O O O O O O Si Si O Si O O O O O Si O O Si Si Si O O Si O O O O O Si Si Si Si O O O Si O Si O O Si O Si O O O O O O O Si Si O O Si O Si Si O O Si O O O O O Si Hf Hf O Hf Hf O O O Hf O Hf O O O O O O O O O O O Hf Hf O O O O O O O O O O O Hf O O O Hf O Hf Hf O Hf O O Hf O Hf Hf O O Hf O O Hf O O Hf Hf O Hf O O O Hf O Hf O O Hf Pb O O Pb O Pb Cs Cs Pb Pb O O O Pb O", "tags": "010010000000111110100001100110100011110101010110101010110010011000011110111212122212222222211122112221121221121212111212122211122111212111121221111111111111111", "positions_angstrom": [[1.001, 0.464, 6.226], [0.795, 9.292, 9.97], [0.733, 9.462, 5.599], [10.414, 1.648, 5.884], [2.761, 8.961, 11.834], [9.079, 9.995, 8.563], [3.467, 5.588, 7.438], [7.79, 6.24, 5.238], [2.524, 7.428, 5.613], [0.857, 7.606, 7.551], [3.625, 1.691, 6.689], [9.263, 5.832, 5.82], [7.25, 3.976, 16.711], [4.221, 9.563, 11.568], [6.317, 1.966, 12.315], [7.655, 4.067, 12.134], [7.328, 6.645, 11.611], [1.061, 4.887, 7.787], [10.386, 1.221, 10.018], [0.24, 6.236, 8.18], [2.949, 3.075, 7.176], [9.174, 3.035, 7.917], [0.988, 7.881, 5.948], [8.181, 5.31, 11.247], [2.361, 3.737, 11.206], [4.939, 6.402, 5.29], [7.831, 2.153, 5.86], [0.098, 1.461, 11.589], [0.297, 6.424, 9.765], [4.55, 7.909, 7.37], [4.907, 1.844, 10.1], [6.599, 3.22, 7.917], [0.977, 0.293, 7.832], [2.572, 4.368, 8.05], [7.737, 2.506, 11.724], [0.053, 10.424, 9.065], [0.534, 6.22, 11.335], [7.442, 9.009, 10.43], [10.41, 6.859, 5.228], [5.394, 8.502, 12.016], [3.802, 6.824, 6.405], [7.78, 2.33, 10.123], [9.294, 2.764, 6.294], [8.087, 4.831, 9.69], [5.089, 1.95, 6.022], [6.436, 7.822, 10.945], [2.682, 3.924, 9.626], [7.906, 3.385, 8.894], [0.599, 0.016, 12.242], [3.947, 0.714, 7.923], [4.244, 0.516, 12.3], [9.305, 6.053, 7.445], [1.192, 2.67, 11.679], [6.349, 5.993, 7.4], [1.8, 5.227, 11.659], [4.784, 1.94, 11.709], [7.565, 9.588, 8.894], [6.233, 4.165, 5.463], [0.605, 7.699, 12.04], [6.339, 5.727, 5.793], [6.504, 0.295, 8.668], [4.974, 0.553, 9.12], [1.19, 9.141, 11.527], [2.498, 0.951, 5.778], [7.126, 8.416, 7.875], [6.422, 2.822, 6.33], [9.533, 4.225, 5.568], [9.672, 5.525, 11.85], [5.656, 7.169, 9.697], [3.732, 3.181, 11.957], [4.465, 9.775, 9.986], [5.906, 7.376, 8.105], [1.787, 3.374, 20.53], [9.001, 2.415, 20.771], [0.426, 1.73, 20.792], [8.836, 7.039, 24.343], [6.698, 0.633, 19.203], [1.832, 8.294, 22.759], [3.353, 9.622, 21.092], [1.835, 0.319, 22.954], [3.585, 9.706, 23.243], [5.334, 8.294, 22.761], [2.54, 5.529, 17.778], [0.088, 5.89, 24.767], [3.585, 3.083, 24.714], [8.835, 5.567, 22.957], [0.085, 8.329, 24.716], [5.333, 3.043, 22.758], [7.081, 3.082, 24.713], [7.084, 8.332, 24.718], [3.586, 0.642, 24.767], [9.23, 8.668, 18.554], [3.612, 4.181, 21.133], [8.838, 0.516, 19.705], [3.585, 4.454, 23.243], [0.085, 9.704, 23.245], [1.176, 10.237, 18.572], [5.33, 9.833, 18.78], [0.086, 3.081, 24.712], [7.084, 0.642, 24.772], [1.835, 3.044, 22.758], [7.014, 9.612, 21.003], [0.018, 4.239, 21.216], [3.586, 5.892, 24.77], [9.709, 4.444, 15.433], [8.834, 8.294, 22.761], [5.337, 0.318, 22.953], [9.797, 0.16, 17.801], [4.238, 5.667, 16.69], [5.334, 5.568, 22.954], [8.877, 3.498, 19.106], [7.084, 9.704, 23.247], [10.124, 9.475, 16.226], [1.836, 7.039, 24.341], [5.515, 3.411, 20.516], [1.142, 6.692, 16.578], [10.154, 3.946, 17.42], [8.834, 0.318, 22.958], [1.069, 4.427, 18.886], [5.336, 1.789, 24.341], [5.98, 5.0, 19.104], [8.835, 1.79, 24.343], [5.334, 7.039, 24.343], [7.083, 5.893, 24.767], [2.783, 1.763, 19.826], [5.268, 4.058, 17.348], [10.375, 1.993, 17.27], [0.086, 0.642, 24.768], [1.836, 1.791, 24.341], [8.213, 6.979, 20.389], [0.157, 9.42, 21.141], [1.75, 0.142, 20.39], [7.083, 4.455, 23.242], [2.673, 6.94, 19.168], [0.086, 4.455, 23.242], [6.951, 1.881, 20.853], [7.232, 4.346, 21.157], [3.53, 3.856, 18.433], [8.777, 8.866, 20.532], [1.838, 5.569, 22.951], [7.922, 5.326, 19.441], [3.581, 8.333, 24.713], [8.834, 3.043, 22.759], [9.834, 7.583, 16.924], [1.122, 5.261, 14.751], [7.694, 0.659, 17.388], [5.654, 2.369, 18.784], [2.712, 2.02, 17.353], [1.621, 4.022, 16.453], [1.156, 6.981, 20.76], [3.495, 8.92, 16.742], [8.471, 9.471, 13.867], [7.003, 1.927, 15.72], [4.986, 8.199, 20.282], [9.187, 5.831, 17.914], [9.133, 1.821, 12.273], [8.606, 7.234, 15.466], [7.738, 5.315, 14.927], [4.884, 2.508, 16.116]]}, "structure_after_r2SCAN": {"cell_angstrom": [10.5, 10.5, 30.0], "elements": "Si O O O O O O O O O Si Si O Si O O O O O Si O O Si Si Si O O Si O O O O O Si Si Si Si O O O Si O Si O O Si O Si O O O O O O O Si Si O O Si O Si Si O O Si O O O O O Si Hf Hf O Hf Hf O O O Hf O Hf O O O O O O O O O O O Hf Hf O O O O O O O O O O O Hf O O O Hf O Hf Hf O Hf O O Hf O Hf Hf O O Hf O O Hf O O Hf Hf O Hf O O O Hf O Hf O O Hf Pb O O Pb O Pb Cs Cs Pb Pb O O O Pb O", "tags": "010010000000111110100001100110100011110101010110101010110010011000011110111212122212222222211122112221121221121212111212122211122111212111121221111111111111111", "positions_angstrom": [[1.001, 0.464, 6.226], [0.789, 9.286, 9.967], [0.733, 9.462, 5.599], [10.414, 1.648, 5.884], [2.738, 8.948, 11.804], [9.079, 9.995, 8.563], [3.467, 5.588, 7.438], [7.79, 6.24, 5.238], [2.524, 7.428, 5.613], [0.857, 7.606, 7.551], [3.625, 1.691, 6.689], [9.263, 5.832, 5.82], [6.962, 4.262, 17.264], [4.199, 9.554, 11.564], [6.309, 1.932, 12.294], [7.602, 4.063, 12.139], [7.319, 6.642, 11.597], [1.061, 4.887, 7.787], [10.379, 1.217, 10.02], [0.24, 6.236, 8.18], [2.949, 3.075, 7.176], [9.174, 3.035, 7.917], [0.988, 7.881, 5.948], [8.154, 5.295, 11.268], [2.359, 3.744, 11.223], [4.939, 6.402, 5.29], [7.831, 2.153, 5.86], [0.093, 1.456, 11.6], [0.31, 6.409, 9.762], [4.55, 7.909, 7.37], [4.888, 1.842, 10.092], [6.599, 3.22, 7.917], [0.977, 0.293, 7.832], [2.572, 4.368, 8.05], [7.727, 2.507, 11.74], [0.052, 10.422, 9.081], [0.519, 6.2, 11.354], [7.433, 9.01, 10.418], [10.41, 6.859, 5.228], [5.371, 8.496, 12.002], [3.802, 6.824, 6.405], [7.784, 2.337, 10.124], [9.294, 2.764, 6.294], [8.071, 4.828, 9.686], [5.089, 1.95, 6.022], [6.434, 7.826, 10.957], [2.685, 3.949, 9.626], [7.906, 3.385, 8.894], [0.587, 0.01, 12.241], [3.947, 0.714, 7.923], [4.208, 0.515, 12.279], [9.305, 6.053, 7.445], [1.206, 2.646, 11.643], [6.349, 5.993, 7.4], [1.788, 5.218, 11.684], [4.777, 1.935, 11.71], [7.565, 9.588, 8.894], [6.233, 4.165, 5.463], [0.574, 7.687, 12.03], [6.339, 5.727, 5.793], [6.504, 0.295, 8.668], [4.971, 0.547, 9.133], [1.159, 9.126, 11.537], [2.498, 0.951, 5.778], [7.126, 8.416, 7.875], [6.422, 2.822, 6.33], [9.533, 4.225, 5.568], [9.66, 5.485, 11.819], [5.66, 7.172, 9.688], [3.741, 3.19, 11.943], [4.453, 9.769, 9.977], [5.906, 7.376, 8.105], [1.468, 3.636, 21.438], [8.69, 2.656, 21.624], [0.12, 1.99, 21.666], [8.526, 7.304, 25.186], [6.401, 0.905, 19.993], [1.522, 8.558, 23.601], [3.047, 9.871, 21.922], [1.525, 0.584, 23.796], [3.275, 9.97, 24.085], [5.025, 8.558, 23.603], [2.292, 5.763, 18.616], [-0.222, 6.154, 25.609], [3.275, 3.348, 25.556], [8.525, 5.832, 23.8], [-0.225, 8.594, 25.558], [5.023, 3.308, 23.6], [6.771, 3.346, 25.556], [6.774, 8.597, 25.561], [3.276, 0.907, 25.61], [8.96, 8.897, 19.371], [3.31, 4.462, 21.962], [8.539, 0.764, 20.503], [3.275, 4.719, 24.085], [-0.225, 9.969, 24.088], [0.885, 10.553, 19.427], [5.002, 10.13, 19.594], [-0.224, 3.346, 25.554], [6.774, 0.907, 25.614], [1.525, 3.309, 23.6], [6.704, 9.854, 21.803], [-0.325, 4.521, 22.027], [3.276, 6.157, 25.612], [9.551, 4.674, 16.212], [8.524, 8.559, 23.603], [5.027, 0.583, 23.796], [9.522, 0.39, 18.618], [3.954, 5.954, 17.464], [5.024, 5.833, 23.796], [8.626, 3.711, 19.923], [6.774, 9.969, 24.09], [9.892, 9.668, 17.055], [1.526, 7.304, 25.183], [5.209, 3.681, 21.312], [0.851, 6.885, 17.371], [9.929, 4.148, 18.246], [8.524, 0.582, 23.8], [0.842, 4.593, 19.694], [5.026, 2.054, 25.183], [5.82, 5.262, 19.846], [8.525, 2.055, 25.185], [5.024, 7.304, 25.186], [6.773, 6.158, 25.61], [2.516, 2.053, 20.725], [5.064, 4.41, 18.112], [10.0, 2.212, 17.98], [-0.224, 0.907, 25.61], [1.526, 2.056, 25.183], [8.086, 7.218, 21.225], [-0.132, 9.687, 21.965], [1.457, 0.423, 21.258], [6.774, 4.72, 24.085], [2.346, 7.208, 19.955], [-0.224, 4.72, 24.084], [6.633, 2.144, 21.654], [6.922, 4.602, 21.984], [3.375, 4.168, 19.269], [8.491, 9.132, 21.368], [1.528, 5.834, 23.793], [7.73, 5.554, 20.333], [3.271, 8.598, 25.555], [8.524, 3.308, 23.601], [9.535, 7.772, 17.757], [0.98, 5.46, 15.575], [7.391, 0.903, 18.159], [5.386, 2.641, 19.555], [2.641, 2.254, 18.303], [1.424, 4.236, 17.277], [0.874, 7.276, 21.627], [3.075, 9.161, 17.662], [8.503, 9.751, 14.715], [6.658, 2.135, 16.481], [4.721, 8.492, 21.14], [8.927, 6.015, 18.717], [9.138, 1.843, 12.271], [8.311, 7.442, 16.271], [7.656, 5.498, 15.535], [4.606, 2.795, 16.938]]}, "run_times": ["melt and quench of 2 cells with the learned potential PET-MAD, 64 runs (159 atoms): 3,173 to 6,071 s each on 4 vCPUs (AMD EPYC).", "r²SCAN relaxation, 127 runs (159 atoms): 117 to 1,198 s each on 16 vCPUs (AMD EPYC, Intel Xeon).", "HSE06 single point, 4 runs (159 atoms): 474 to 796 s each on 16 vCPUs (AMD EPYC, Intel Xeon)."]}